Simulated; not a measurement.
{"formula": "FrAuSn2", "space_group": "Cmcm", "property": "Mössbauer parameters", "of": {"nucleus": "197Au"}, "method": {"name": "r²SCAN", "program": "dft", "known_error": "Those of linear gold(I) were 11 to 38% too small, and those of square-planar gold(III) up to 1.9 mm/s off, most of all where the measured one is near zero."}, "notes": ["Spin–orbit coupling is left out, which can move the gradients at and beside Au and Sn. In our tests it moved some heavy elements' by next to nothing, and Bi's in Bi₂Se₃ by over half.", "The line was fitted to shifts from −1.47 to +2.45 mm/s, so one outside that range may be further off.", "The remaining notes are on the crystal's structure and ground state.", "Nearly all the compounds of Fr from which the hull is built are copies of like elements' compounds, so a missing competing phase is likelier than usual."], "values": {"sites": {"Au": {"isomer_shift_mm_per_s": null, "quadrupole_splitting_mm_per_s": 2.48, "Vzz_1e21_V_per_m2": 23.1, "asymmetry": 0.25, "Vzz_axis": "along b"}}}, "structure": {"cell": {"a": 4.457, "b": 15.31, "c": 8.032}, "sites": [["Fr", "4c", 0, 0.0366, 0.25], ["Au", "4c", 0, 0.7705, 0.25], ["Sn", "8f", 0, 0.323, 0.0552]], "relaxed_in": "r²SCAN", "starting_structure": "a guess, made by putting other elements into another crystal's structure, with its cell estimated from like compounds, by learned potentials and a fit to DFT's volumes"}, "ground_state": {"method": "r²SCAN", "program": "dft", "energy_above_hull_meV_per_atom": 0, "magnetic_order": "none"}, "notes_on_the_results": {"notes": ["The parameters are for atoms at rest. Velocities are for the γ ray of 77.3 keV. The splitting has the sign of eQVzz, for the ground level's tabulated quadrupole moment Q of +547 mb (Stone, IAEA, INDC(NDS)-0833, 2021).", "At Au the isomer shift comes out as +3.22 mm/s.", "By Löwdin's projections in the DFT code, Au's d orbitals hold 9.64 electrons, and dxy + dx²−y² − (dxz + dyz)/2 − dz² is −0.11, with z along the axis of Vzz. These counts move charge from anions to cations, so they compare only between sites with like neighbours, and to about 0.03 electron. A positive imbalance makes Vzz more positive, but uneven p orbitals, which aren't counted, often outweigh it.", "The isomer shift is against a source in Pt, from the density at the nucleus by a straight line that is fitted to the measured shifts of 12 sites. It misses those by nearly a fifth of their range, so the shift isn't given as a value."]}, "run_times": {"this_property": ["r²SCAN single point with electric field gradients (8 atoms, 1,536 k-points): 84 s on 4 vCPUs (Intel Xeon).", "r²SCAN single point with electric field gradients on a coarser k-mesh as a check (8 atoms, 750 k-points): 52 s on 4 vCPUs (Intel Xeon).", "r²SCAN single point (8 atoms, 400 k-points): 49 s on 4 vCPUs (Intel Xeon).", "Together these used 12 vCPU-minutes."]}}